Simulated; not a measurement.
{"formula": "LiMnH4P4O14", "space_group": "P-1", "property": "altermagnetism and spin splitting", "method": {"name": "r²SCAN+U+rVV10 (U = 1.7 eV on Mn)", "program": "dft", "known_error": "Its classing of a given order agreed with a second analysis for all 137 antiferromagnets in our tests, so it is as sure as the calculated order and structure."}, "notes": ["In the calculated order, spins are opposed in all of the Mn–Mn pairs at 5.32 Å and in none at 6.75 Å. The real crystal's pattern can be another.", "The remaining notes are on the crystal's structure and ground state.", "In our tests on oxides, the gap in r²SCAN with a U missed measured ones by 0.5 eV on average, and was about as often too wide as too narrow.", "r²SCAN+U+rVV10 can choose the wrong magnetic order, or give one to a crystal that really has none."], "caution": "The crystal's structure or ground state is in some doubt; see the notes after the results.", "values": {"is_altermagnet": false, "largest_spin_moment_within_a_sphere_μB": 3.31}, "structure": {"cell": {"a": 5.317, "b": 6.747, "c": 7.509, "alpha": 85.64, "beta": 100.93, "gamma": 109.61}, "sites": [["Li", "1a", 0, 0, 0], ["Mn", "1e", 0.5, 0.5, 0], ["H", "2i", 0.1361, 0.1846, 0.4482], ["H", "2i", 0.3844, 0.0594, 0.3296], ["P", "2i", 0.0344, 0.6572, 0.7743], ["P", "2i", 0.4126, 0.7522, 0.3134], ["O", "2i", 0.0521, 0.819, 0.6152], ["O", "2i", 0.1056, 0.2993, 0.0833], ["O", "2i", 0.1351, 0.5654, 0.3137], ["O", "2i", 0.3203, 0.6573, 0.8381], ["O", "2i", 0.3135, 0.9422, 0.2398], ["O", "2i", 0.4367, 0.2157, 0.4963], ["O", "2i", 0.4315, 0.295, 0.8179]], "relaxed_in": "r²SCAN+U+rVV10 (U = 1.7 eV on Mn)", "starting_structure": "a calculated one from the Materials Project"}, "ground_state": {"method": "r²SCAN+U+rVV10", "program": "dft", "energy_above_hull_meV_per_atom": 13, "magnetic_order": "antiferromagnetic"}, "notes_on_the_results": {"notes": ["It isn't an altermagnet, since a translation takes one spin's atoms to the other's, which makes the two spins' bands the same at every k-point. None of the orders that were searched is one.", "The remaining notes are on the crystal's structure and ground state.", "The crystal's relaxation moved far from the starting structure."]}}